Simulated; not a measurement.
{"formula": "SrGa2O4", "space_group": "P2_1/c", "property": "the electronic and static permittivities, Born charges and optical vibrations at Γ", "method": {"name": "the dielectric response, starting from the crystal as relaxed in B3LYP", "program": "our DFT code", "run_in": "B3LYP", "by_quantity": ["birefringence: B3LYP, of the electrons alone, at long wavelengths; in size", "refractive index: B3LYP, of the electrons alone, at long wavelengths"], "in_general": "Perturbation theory gives the electronic permittivity and, except in most magnets, the Born charges. Where it can't take the ground state's functional, another stands in. Harmonic vibrations give the ions' part. Against measurements, r²SCAN's electronic permittivity was typically 5% off (HSE06's 2%), at worst 31% high or 66% low, and the top frequency 3%. Across 120 crystals, r²SCAN's static permittivity was typically 4% off below 20, and 21% above. Our DFT code gives the electrons' response and force constants. A repeat uses VASP. Our own scripts take slopes where runs give only forces or Berry phases, impose symmetry and sum rules, find the modes, and apply Gonze and Lee's formulas.", "caveats": ["Our DFT code calculated the response to a field and the vibrations at Γ by perturbation theory in B3LYP, for the relaxed crystal. The force constants come from a coarser k-mesh than usual, and are corrected by the change that r²SCAN shows between the two. The field's k-mesh was a little too coarse. So the response is corrected by two thirds of the change that r²SCAN shows from that mesh to a converged one, since HSE06's electronic permittivity changed by about that share in our tests.", "Those differ slightly, which adds to the error of any difference between the runs, and can by itself fail a check."]}, "structure": {"cell": {"a": 8.479, "b": 9.112, "c": 10.823, "beta": 94.21}, "sites": [["Sr", "4e", -0.0003, 0.2153, 0.3702], ["Sr", "4e", 0.4669, 0.7427, 0.1464], ["Ga", "4e", 0.1793, 0.0595, 0.1389], ["Ga", "4e", 0.2198, 0.5627, 0.3694], ["Ga", "4e", 0.295, 0.106, 0.6186], ["Ga", "4e", 0.3048, 0.5957, 0.8885], ["O", "4e", 0.0187, 0.0086, 0.8248], ["O", "4e", 0.1558, 0.2452, 0.0731], ["O", "4e", 0.2197, 0.566, 0.0402], ["O", "4e", 0.2303, 0.7464, 0.2934], ["O", "4e", 0.2625, 0.5801, 0.5384], ["O", "4e", 0.2839, 0.0762, 0.2966], ["O", "4e", 0.3438, 0.0638, 0.7851], ["O", "4e", 0.4901, 0.1579, 0.5668]], "relaxed_in": "B3LYP", "starting_structure": "a calculated one from the Materials Project"}, "values": {"electronic_permittivity": 3.02, "static_permittivity": 10.3, "refractive_index": 1.737, "birefringence": 0.041, "lowest_optical_vibration_at_Γ_in_cm⁻¹": 49, "highest_vibration_at_Γ_without_the_longitudinal_shift_in_cm⁻¹": 764, "highest_vibration_at_Γ_with_the_longitudinal_shift_in_cm⁻¹": 777}, "notes_on_the_results": {"notes": ["Our DFT code calculated the response to a field and the vibrations at Γ by perturbation theory in B3LYP, for the relaxed crystal. The force constants come from a coarser k-mesh than usual, and are corrected by the change that r²SCAN shows between the two. The field's k-mesh was a little too coarse. So the response is corrected by two thirds of the change that r²SCAN shows from that mesh to a converged one, since HSE06's electronic permittivity changed by about that share in our tests. Uncorrected, its mean is 3.00.", "Electronic permittivity ε∞, with the ions held: 3.04 along b, and from 2.94 to 3.08 in the plane of a and c, with a mean of 3.02. Well below the gap and above the vibrations, the mean gives a refractive index of 1.737, and the birefringence is 0.041.", "Born charges in e, as means over directions, with their range over an element's sites: Sr +2.47 to +2.48, Ga +2.67 to +2.71, O −1.99 to −1.94.", "Static permittivity, with the ions free and the cell held: 10.4 along b, and from 8.57 to 12.1 in the plane of a and c, with a mean of 10.3. Of the 7.33 that the ions add to the mean, 1.28 comes from the vibration at 75 cm⁻¹ (kinetic energy 55% Sr, 25% O and 20% Ga), 0.71 from that at 132 cm⁻¹ (47% Sr, 30% Ga and 23% O) and 0.60 from that at 154 cm⁻¹ (39% Sr, 33% O and 27% Ga). The polar vibrations' mean frequency, weighted by what each adds and taken over inverse squares, is 126 cm⁻¹.", "Optical vibrations at Γ, without the longitudinal shift, run from 49 to 764 cm⁻¹, and number 165. The lowest one's kinetic energy is 46% Sr, 28% Ga and 26% O, and the highest one's 94% O. With the field that a long polar wave brings, the highest frequency in any direction is 777 cm⁻¹."]}, "run_times": {"this_calculation": ["Our DFT code, B3LYP DFPT Γ-point phonons with their ground state (56 atoms, 4 k-points): 3.6 h on 32 vCPUs (Intel Xeon).", "Our DFT code, r²SCAN DFPT Γ-point phonons with their ground state, 2 runs (56 atoms): 1.9 min (4 k-points) and 3.0 min (12 k-points) on 16 vCPUs (AMD EPYC).", "Our DFT code, B3LYP single point (56 atoms, 4 k-points): 60 s on 16 vCPUs (AMD EPYC).", "Our DFT code, B3LYP DFPT permittivity and Born charges with their ground state (56 atoms, 4 k-points): 14 min on 32 vCPUs (AMD EPYC).", "Our DFT code, r²SCAN DFPT permittivity and Born charges with their ground state (56 atoms, 4 k-points): 2.3 min on 16 vCPUs (AMD EPYC).", "Our DFT code, r²SCAN DFPT permittivity and Born charges with their ground state (56 atoms, 12 k-points, further k-points of its own for the field's response): 62 s on 16 vCPUs (AMD EPYC).", "Together these used 126 vCPU-hours."]}}